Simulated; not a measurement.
{"film": "amorphous InGaZnO₄ (cooled at 270 K/ps)", "defect": "one added H", "method": "Plane-wave PAW DFT in VASP 6.6.1, with the potentials In_d, Ga_d_GW, Zn, O and H, at 450 eV, in a periodic amorphous cell of about 72 metal atoms, made self-consistent at the one k-point (¼, ¼, ¼). Each run begins with a rough one in PBEsol, which in a charged cell gives a BRMIX warning, as it starts from neutral atoms. Every run is a single point at a structure that r²SCAN relaxed in our DFT code, in a cell that a learned potential had quenched. A defect's structure is a minimum from a search about one site. It needn't be the lowest there, nor its charge the stable one. The cell has one defect for about 100 O, and a uniform background cancels any charge. Its O are matched to the perfect film's by the least movement, which also names any vacant site, and a distance from the defect is from the nearest of that site and its H. r²SCAN and LAK are meta-GGAs, and HSE06 is a screened hybrid. A quadrupole coupling, as NMR sees it, is C_Q = eQV_zz/h, where V_zz is the largest principal value in size of the electric field gradient at the nucleus, with the atoms at rest and no spin. η is that tensor's asymmetry, from 0 to 1, and near 1 the sign of C_Q means little. Q is 2.85783 for ²H, −25.58 for ¹⁷O, 772 for ¹¹⁵In, 107 for ⁷¹Ga and 122 for ⁶⁷Zn, in mb (Pyykkö, Mol. Phys. 116, 1328, 2018), the last good to 8%. The cores are frozen, so their polarisation is left out. The atoms described are any H, any hydroxyl's O, the nearest metal to any H on metal and, where electrons are trapped, the nearby metal or pair of metals whose spheres gain most s electrons in r²SCAN. Beside an H, those must also match the metals that hold the electrons in our DFT code. If that leaves no O or no metal, the most changed one is added, which is that within 4 Å whose 1s level the defect moves most, up or down. In, Ga and Zn count as bonded to O within 2.65, 2.35 and 2.5 Å, and to H within 2.45, 2.2 and 2.25, and H to O within 1.3.", "film's_making": "The film is modelled by 8 cubic, periodic and stoichiometric cells of 168 atoms, with no surface and no hydrogen of their own. A learned potential cooled each from a melt, at 270 K/ps from 1,900 to 700 K, at no pressure. r²SCAN relaxed the cells to zero pressure, though a cube keeps a shear stress of about 1 GPa, and aged them: it put a vacancy (neutral, and +2) or a proton at each O, or a hydride beside each metal atom, relaxed, undid that and relaxed again, and kept any form that was over 0.04 eV lower with no O–O or metal–metal bond. A wider search can still find lower ones. A sputtered or ALD film isn't made so, and its structure may differ.", "known_errors": "Against PySCF's r²SCAN with all electrons in 11 small molecules, the gradients at In, Ga and Zn were on average 10 to 12% too small with the usual potentials, and 2 to 4% with semicore ones, which free the next s and p shells. With either they were about 4% too small at O, and 3% too large at H. In four cells of amorphous InGaZnO₄, semicore potentials raised In's by 10%, Ga's by 9% and Zn's by 4%. No value here is corrected for that. In five defects' cells with the usual potentials, a cutoff of 600 eV or four k-points moved an element's in r²SCAN by under 1% on average. No larger cell was tried, and no second code has repeated a film.", "lab_check": "Against seven measured couplings of Zn, Ga and O in crystalline oxides and hydroxides, r²SCAN's median miss was 20%, which misses our bar of 15%, LAK's 20% and HSE06's 18%. r²SCAN's were 20 to 26% too small at three Ga, 43% at the one Zn, and up to 17% too large at three O. With semicore potentials, which we tried afterwards, its median miss was 18%. We found none at In or H, or in a film.", "series": "Quadrupole couplings: added H atoms in amorphous InGaZnO₄ (cooled at 270 K/ps)", "cell": {"name": "cell 7, site 137", "atoms_with_no_defect": "In24 Ga24 Zn24 O96", "side_Å": 12.9, "film's_density_g/cm³": 5.75}, "charge": "+1", "hydrogen_is": "a hydroxyl", "atoms_within_4_Å_of_the_defect_or_described_below,_by_their_numbers_in_this_cell,_xyz_in_Å": "H 168: 0.00 0.00 0.00; O 137: -0.69 -0.67 0.16; O 141: 1.13 1.36 -1.12; Zn 65: -2.28 0.60 0.20; Zn 54: -0.34 -2.10 -1.28; Ga 42: 1.82 -0.16 -1.90; O 84: -1.15 2.17 1.01; O 135: 2.44 -1.10 -0.41; Zn 53: -0.43 2.65 -0.83; In 18: -0.92 -1.34 2.29; O 72: -1.88 1.42 -1.76; O 81: 1.29 -1.30 2.36; O 117: 0.61 -1.23 -2.69; In 15: 2.75 -0.02 1.32; O 125: 1.87 1.73 2.11; In 5: -0.07 2.07 2.72; Zn 61: 1.33 -3.05 1.41; O 107: 0.50 -3.57 -0.31; Ga 41: 2.43 2.62 -0.65; O 102: -2.91 -0.17 2.18; O 123: -0.47 0.27 3.68; O 155: -2.07 -2.90 1.49; O 138: -3.75 -0.97 -0.59; O 94: 1.19 3.81 -0.13", "about_this_form": ["The film doesn't go back once this defect is undone, so its changes include a lasting rearrangement."], "nuclei": [{"nucleus": "²H of atom 168", "is": "a hydroxyl's H", "neighbours_(and_how_many_O_each_metal_has)": "nearest O at 0.975 and 2.09 Å; its O has Zn at 2.04 Å (6 O), Zn at 2.06 Å (4 O), In at 2.24 Å (6 O)", "C_Q_MHz": {"r²SCAN": 0.267, "LAK": 0.266, "HSE06": 0.268}, "η": {"r²SCAN": 0.03, "LAK": 0.04, "HSE06": 0.03}}, {"nucleus": "¹⁷O of atom 137", "is": "a hydroxyl's O", "neighbours_(and_how_many_O_each_metal_has)": "Zn at 2.04 Å (6 O), Zn at 2.06 Å (4 O), In at 2.24 Å (6 O); H at 0.975 Å", "from_the_defect_Å": 0.98, "in_the_perfect_film": "Zn at 1.98 Å (6 O), Zn at 2.00 Å (4 O), In at 2.17 Å (5 O), In at 2.18 Å (6 O)", "moved_from_there_Å": 0.25, "in_the_perfect_film_in_r²SCAN": {"C_Q_MHz": 1.91, "η": 0.38}, "C_Q_MHz": {"r²SCAN": -5.65, "LAK": -5.99, "HSE06": -5.67}, "η": {"r²SCAN": 0.39, "LAK": 0.34, "HSE06": 0.39}}, {"nucleus": "¹¹⁵In of atom 18", "is": "the most changed metal within 4 Å", "neighbours": "O at 2.10, 2.17, 2.20, 2.23, 2.24 and 2.32 Å; nearest metal Zn at 2.96 Å", "from_the_defect_Å": 2.81, "in_the_perfect_film": "O at 2.10, 2.18, 2.19, 2.21, 2.22 and 2.26 Å; nearest metal Zn at 3.02 Å", "moved_from_there_Å": 0.1, "in_the_perfect_film_in_r²SCAN": {"C_Q_MHz": 198, "η": 0.61}, "C_Q_MHz": {"r²SCAN": -227, "LAK": -226, "HSE06": -238}, "η": {"r²SCAN": 0.91, "LAK": 0.91, "HSE06": 0.91}}], "other_atoms_within_4_Å": {"columns": "the atom (and its neighbours), its distance from the defect in Å, C_Q in MHz in the perfect film in r²SCAN, the same here in r²SCAN, LAK and HSE06, and η here in r²SCAN", "rows": ["O 141 (Ga2Zn, was InGa2Zn) 2.09 -2.14 3.82 3.42 4.02 0.71", "Zn 65 (6 O) 2.37 -22.2 -15.7 -15.9 -15.9 0.03", "Zn 54 (4 O) 2.48 12.1 -14.7 -15.0 -15.3 0.98", "Ga 42 (4 O) 2.63 -16.6 -12.8 -12.7 -13.6 0.54", "O 84 (InZn3) 2.65 -3.90 -3.65 -3.42 -3.86 0.70", "O 135 (InGaZn) 2.71 5.46 4.57 4.26 4.77 0.30", "Zn 53 (5 O) 2.81 14.6 13.6 14.1 13.7 0.65", "O 72 (GaZn3) 2.94 -3.60 -3.47 -3.24 -3.67 0.13", "O 81 (In3Zn) 2.98 2.02 3.11 2.91 3.28 0.85", "O 117 (GaZn2) 3.02 5.57 5.53 5.10 5.73 0.31", "In 15 (5 O) 3.05 -193 -161 -159 -169 0.86", "O 125 (In2Ga) 3.30 5.36 5.00 4.72 5.18 0.53", "In 5 (4 O) 3.42 213 149 147 158 0.38", "Zn 61 (4 O) 3.61 -14.0 15.4 15.7 15.6 0.67", "O 107 (InGaZn2) 3.62 -1.60 -1.46 -1.41 -1.53 0.48", "Ga 41 (4 O) 3.63 24.0 -19.3 -19.4 -20.4 0.94", "O 102 (In3Zn2) 3.64 1.89 1.72 1.56 1.84 0.66", "O 123 (In4) 3.72 2.71 2.14 2.02 2.25 0.42", "O 155 (In3Zn) 3.86 2.11 2.41 2.16 2.64 0.83", "O 138 (In2GaZn) 3.92 3.50 3.08 2.89 3.24 0.46", "O 94 (Ga2Zn) 3.99 5.74 5.30 4.90 5.48 0.56"]}, "run_times": ["r²SCAN ground state, with core levels and field gradients, in VASP, 2 runs (168 to 169 atoms): 680 to 689 s each on 16 vCPUs (AMD EPYC).", "LAK ground state, with core levels and field gradients, in VASP (169 atoms): 1,163 s on 16 vCPUs (AMD EPYC).", "HSE06 ground state, with core levels and field gradients, in VASP (169 atoms): 2,636 s on 16 vCPUs (Intel Xeon)."]}